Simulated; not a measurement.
{"title": "On fluorinated monoclinic HfO₂(-111), with 18.3 F per nm², one Hf atom takes 1 Me₂amd in exchange for the surface's halide", "sort": "ligand exchange", "process": "A model of a step in thermal atomic layer etching. Materials and reagents are varied systematically, so this pair needn't be a known or workable etch.", "surface": "fluorinated monoclinic HfO₂(-111), with 18.3 F per nm². The reacting atom is one of the top Hf atoms, chosen for its bonds to F. As prepared it has 5 F and 3 O as neighbours, of which 1 F is terminal. But the starting surface here is a rebuilt form that a search found, 1.19 eV below the prepared one in r²SCAN+rVV10, in which the Hf atom has already come out onto the surface, 6.3 Å from its site, and has 6 F as neighbours. An O and an F have also traded sites 8 Å from that atom, which gives 0.2 eV of that gain.", "notation": "Each energy is that of its equation's right side less the left, so it's negative where energy is released. What isn't in square brackets is a gas. Me₂amd is N,N'-dimethylacetamidinate.", "series": [{"series": "On fluorides and fluorinated surfaces, a metal atom takes 1 Me₂amd in exchange for the surface's halide", "what_changes": "the surface", "here": "fluorinated monoclinic HfO₂(-111), with 18.3 F per nm²"}, {"series": "On surfaces of HfO₂ that end in a halide, a metal atom takes 1 Me₂amd in exchange for the surface's halide", "what_changes": "the face or the site", "here": "fluorinated monoclinic HfO₂(-111), with 18.3 F per nm²"}, {"series": "On fluorinated monoclinic HfO₂(-111), with 18.3 F per nm², one Hf atom takes 1 of an anionic ligand in exchange for the surface's halide", "what_changes": "the ligand", "here": "Me₂amd"}, {"series": "On fluorinated monoclinic HfO₂(-111), with 18.3 F per nm², one Hf atom takes one Me₂amd after another", "what_changes": "their number", "here": 1}], "method": {"slab": "The slab was cut from the bulk crystal, with 3 trilayers, of which the lowest is held. Some of the top layer's O were each exchanged for two F, at places that were sought with the learned potential PET-MAD and ranked in r²SCAN+rVV10. That layer is an oxyfluoride, with about a quarter of the F below the surface. Its back has the same ending, which is held too. For this record DFT relaxed all but the 48 held atoms of the slab's 132 (Hf₃₆O₄₈F₄₈), in a periodic cell of 11.87 by 12.09 Å at 114° (1.31 nm²) that is 30 Å high.", "dft": "Plane-wave PAW DFT in our DFT code, with a cutoff of 570 eV (around which the plane waves fade out), the Γ point alone, Gaussian smearing of 0.02 eV and a dipole correction. Each gas is one molecule in a box, at the same cutoff. Structures were converged on r²SCAN+rVV10's own forces, to 0.03 eV/Å unless a doubt says otherwise, by our optimiser, in which a learned potential only chooses the next point. Each energy is then a single point with a search for lower electronic states, magnetic ones included. The values in HSE06-D3(BJ), rev-vdW-DF2, RPBE and ωB97M-V are such single points on r²SCAN+rVV10's structures, and not those methods' own minima or saddles. RPBE has no dispersion term, so can put a state that dispersion binds, as it does a large adsorbed molecule, far too high.", "search": "Each changed surface was searched with the potential PET-MAD-S 1.6, learned from r²SCAN without spin, with D3(BJ) added, in 480 to 816 relaxations from random starts, short hot dynamics, ligands placed anew and hops of anions. Only forms in which every ligand is whole and bonded to the reacting atom, and no other metal atom has moved by over 1.6 Å, were counted. Those counts include a deeper search, from new starts and with more moves of anions, for the starting surface, the surface with 1 Me₂amd on its Hf atom and 1 F fewer and the surface without its Hf atom and 4 F. The prepared surface stays the start unless DFT puts another form over 0.1 eV lower. A further search began from a form of the state before that DFT had relaxed. More starts were then made from these states' forms and their relatives' (with other ligands, or more or fewer, on this slab or a like one), and most were first relaxed and ranked with a second learned potential. Such a start led DFT to the given form of [the starting surface], [the surface with 1 Me₂amd on its Hf atom and 1 F fewer] and [the surface without its Hf atom and 4 F]. This record's counts and times leave out that ranking, and the starts that weren't kept. Molecules' shapes and spins were searched with the learned potential OrbMol-v2. DFT relaxed the lowest one or few of each, and its own lowest is given. A lower form may exist."}, "known_errors": ["This sort missed our check against the temperatures at which chlorosilanes and TiCl₄ begin to etch fluoride powders, which tests only an order. Over 17 cases, the energy of an atom's whole removal from one flat face in r²SCAN+rVV10 put 28 of 38 like pairs (74%) in the measured order, where the mark was 75% and chance gives 50%. Those cases rest on seven slabs, and no other ligand or sort of surface was tested.", "A search with twice the effort and another seed led DFT to a form of one of the changed surfaces over 0.1 eV lower in 11 of 46 repeated cases (by up to 1.33 eV). Those repeats were made without any deeper search. On halides, slabs with 1.5 to 2.1 times the atoms changed 12 cases' energies by 0.076 eV on average (2.1% of their mean size), and by at most 0.22. VASP, on the same structures and where it found the same total moments, changed 26 cases' energies by 0.035 eV on average (1.3% of their mean size), and by at most 0.18. A finer k-mesh changed 24 cases' energies by 0.007 eV on average (0.2% of their mean size), and by at most 0.08.", "With two or more ligands on the atom, one search alone can miss a far lower form. ", "Molecules and crystals passed our check of the changes between like cases, against measured or tabulated enthalpies, which include the vibrations that these energies lack. r²SCAN+rVV10's mean errors, with their shares of the enthalpies' mean size, were 0.17 eV (5%) for 19 sublimations of halides, 0.10 eV (9%) for 13 gaseous dimers and adducts, 0.31 eV (33%) for 9 gas reactions that each exchange two to four F for Cl (half of it from InF₃ alone) and 0.33 eV (35%) for 4 reactions that form gaseous acetylacetonates. In the first two groups its values mostly lie above the enthalpies. On r²SCAN+rVV10's structures the four shares were 4, 8, 50 and 52% in HSE06-D3(BJ); 11, 10, 39 and 46% in rev-vdW-DF2; 43, 42, 41 and 53% in RPBE; 4, 5, 35 and 24% in ωB97M-V.", "Energies are electronic ones, extrapolated to no smearing, with no zero-point, thermal or entropy terms and no spin–orbit coupling. They hold for this slab and coverage, and the slab's size wasn't varied for this case.", "These are differences between minima. No barrier was calculated, nor any decomposition of the ligands, and each gas is the one written molecule, though some would condense or form larger ones."], "doubts": ["Some of these results are doubtful; see the notes after them."], "values": [{"quantity": "energy to take up the last ligand from its acid", "definition": "[the starting surface] + H(Me₂amd) → [the surface with 1 Me₂amd on its Hf atom and 1 F fewer] + HF", "eV": {"r²SCAN+rVV10": -0.5, "HSE06-D3(BJ)": -0.5, "rev-vdW-DF2": -0.2, "RPBE": 1.2, "ωB97M-V": -0.59}, "agreement": "The 4 methods with dispersion agree on the sign, and span 0.39 eV, or 78% of r²SCAN+rVV10's value. RPBE, without dispersion, has the opposite sign to r²SCAN+rVV10."}, {"quantity": "energy for the atom to leave with its ligands", "definition": "[the surface with 1 Me₂amd on its Hf atom and 1 F fewer] → [the surface without its Hf atom and 4 F] + HfF₃(Me₂amd)", "eV": {"r²SCAN+rVV10": 3.47, "HSE06-D3(BJ)": 3.22, "rev-vdW-DF2": 2.63, "RPBE": 0.28, "ωB97M-V": 3.6}, "agreement": "The 4 methods with dispersion agree on the sign, and span 0.97 eV, or 28% of r²SCAN+rVV10's value. RPBE, without dispersion, has the same sign as r²SCAN+rVV10."}, {"quantity": "energy for the atom to leave as its plain halide", "definition": "[the starting surface] → [the surface without its Hf atom and 4 F] + HfF₄", "eV": {"r²SCAN+rVV10": 2.78, "HSE06-D3(BJ)": 2.59, "rev-vdW-DF2": 2.19, "RPBE": 1.03, "ωB97M-V": 2.87}, "agreement": "The 4 methods with dispersion agree on the sign, and span 0.68 eV, or 24% of r²SCAN+rVV10's value. RPBE, without dispersion, has the same sign as r²SCAN+rVV10."}, {"quantity": "energy of the whole removal from this site", "definition": "[the starting surface] + H(Me₂amd) → [the surface without its Hf atom and 4 F] + HfF₃(Me₂amd) + HF", "eV": {"r²SCAN+rVV10": 2.97, "HSE06-D3(BJ)": 2.72, "rev-vdW-DF2": 2.43, "RPBE": 1.48, "ωB97M-V": 3.01}, "agreement": "The 4 methods with dispersion agree on the sign, and span 0.58 eV, or 20% of r²SCAN+rVV10's value. RPBE, without dispersion, has the same sign as r²SCAN+rVV10."}], "notes": ["With 1 Me₂amd, 1 of the surface's own O has changed site. That state's energy includes this, on which the methods can differ much.", "With 1 Me₂amd, the Hf atom has moved 6.3 Å from its place in the rebuilt surface."], "states": {"about": "All of these are r²SCAN+rVV10's, unless a key names another method. An atom's number is its place in the cell, and a bonded neighbour is any atom within about 1.3 times the sum of the covalent radii. A slab's gap and edges are those of the whole thin slab at its k-points, surface states and underside included, so they aren't the material's own. Where a molecule has no bound empty level, its LUMO is a state of its box. The dipole is the whole cell's, and is positive where its positive end is on top. Numbers differ from state to state. Positions are those of the reacting atom, its ligands and their bonded neighbours, or of the atoms around a vacancy, with the vacuum along +z.", "each": [{"state": "the starting surface", "formula": "Hf₃₆O₄₈F₄₈", "other_starts_relaxed_by_dft_lie_higher_by_eV": [0.22, 0.35, 0.62, 0.67, 0.68, 0.76, 0.77, 0.9, 1.19], "bonded_neighbours_Å": {"Hf112": "F127 1.88, F131 1.89, F95 1.89, F125 2.19, F130 2.20, F128 2.22"}, "bonds_that_tie_it_to_the_surface_Å": {"Hf112": [2.19, 2.2, 2.22]}, "bader_charges_e": {"Hf112": 2.85}, "gap_eV": {"r²SCAN+rVV10": 5.09, "HSE06-D3(BJ)": 6.27}, "band_edges_from_the_vacuum_eV": {"r²SCAN+rVV10": {"highest_filled": -9.91, "lowest_empty": -4.83}, "HSE06-D3(BJ)": {"highest_filled": -10.78, "lowest_empty": -4.51}}, "dipole_e_Å": -0.24, "positions_Å": "F95 0.26 -3.77 18.75; Hf112 -0.50 -2.18 18.07; F125 -1.22 -0.74 16.59; F127 -1.98 -1.86 19.19; F128 0.85 -2.43 16.33; F130 -1.84 -3.41 16.84; F131 0.70 -0.86 18.68"}, {"state": "the surface with 1 Me₂amd on its Hf atom and 1 F fewer", "formula": "Hf₃₆C₄H₉N₂O₄₈F₄₇", "other_starts_relaxed_by_dft_lie_higher_by_eV": [0.68, 0.83, 0.87, 1.0, 1.12, 1.71, 1.88, 1.93, 2.05], "bonded_neighbours_Å": {"Hf112": "F100 1.89, F131 2.15, F122 2.21, F124 2.21, F127 2.22, N132 2.13, N136 2.14, C134 2.57"}, "bonds_that_tie_it_to_the_surface_Å": {"Hf112": [2.15, 2.21, 2.21, 2.22]}, "ligands'_bonds_to_metal_atoms_Å": ["Me₂amd: N132–Hf112 2.13, C134–Hf112 2.57, N136–Hf112 2.14"], "rise_from_its_starting_place_Å": -0.35, "bader_charges_e": {"Hf112": 2.77, "N132": -1.33, "N136": -1.34, "sum over the ligands": -0.44}, "gap_eV": {"r²SCAN+rVV10": 2.24, "HSE06-D3(BJ)": 3.14}, "band_edges_from_the_vacuum_eV": {"r²SCAN+rVV10": {"highest_filled": -5.97, "lowest_empty": -3.73}, "HSE06-D3(BJ)": {"highest_filled": -6.58, "lowest_empty": -3.44}}, "dipole_e_Å": 0.5, "positions_Å": "F100 5.58 2.61 19.15; Hf112 6.38 1.69 17.72; F122 7.58 2.95 16.36; F124 5.08 3.07 16.58; F127 7.49 0.61 16.13; F131 4.82 0.44 16.95; N132 6.81 -0.10 18.79; C133 6.37 -1.48 18.91; C134 8.08 0.25 18.99; C135 9.13 -0.71 19.43; N136 8.29 1.53 18.69; C137 9.60 2.14 18.66; H138 5.33 -1.54 18.60; H139 6.95 -2.16 18.29; H140 6.43 -1.82 19.95; H141 8.79 -1.25 20.32; H142 10.07 -0.21 19.65; H143 9.31 -1.45 18.65; H144 10.01 2.24 19.67; H145 10.31 1.57 18.05; H146 9.51 3.14 18.23"}, {"state": "H(Me₂amd)", "formula": "C₄H₁₀N₂", "other_starts_relaxed_by_dft_lie_higher_by_eV": [0.05], "bonded_neighbours_Å": {"H1": "N2 1.00"}, "bader_charges_e": {"H1": 0.39, "N6": -1.24}}, {"state": "HF", "formula": "HF", "bonded_neighbours_Å": {"H1": "F2 0.92"}, "bader_charges_e": {"H1": 0.72, "F2": -0.72}}, {"state": "the surface without its Hf atom and 4 F", "formula": "Hf₃₅O₄₈F₄₄", "other_starts_relaxed_by_dft_lie_higher_by_eV": [0.29, 0.32, 0.35, 0.35, 0.69, 0.93, 1.0, 1.0, 1.02, 1.18], "bonded_neighbours_Å": {"F124": "Hf105 1.89", "F126": "Hf111 1.89", "F121": "Hf103 1.89", "Hf105": "F124 1.89, F100 2.22, O93 2.11, O110 2.14, O88 2.18, O86 2.21, O80 2.23", "F123": "Hf106 1.90", "Hf112": "F127 1.87, F116 2.10, F99 2.22, F113 2.43, O85 2.05, O110 2.12, O88 2.14", "Hf106": "F123 1.90, F119 2.18, O89 2.10, O108 2.12, O85 2.14, O91 2.23, O79 2.27"}, "gap_eV": {"r²SCAN+rVV10": 5.04, "HSE06-D3(BJ)": 6.23}, "dipole_e_Å": -0.01, "positions_Å": "Hf105 -3.50 9.35 14.50; Hf106 2.61 13.06 14.53; Hf112 -0.61 10.79 15.18; F121 -6.46 10.78 16.63; F123 2.82 12.85 16.41; F124 -3.72 9.42 16.38; F126 -7.11 7.24 16.94"}, {"state": "HfF₃(Me₂amd)", "formula": "HfC₄H₉N₂F₃", "bonded_neighbours_Å": {"Hf1": "F3 1.90, F2 1.90, F4 1.92, N5 2.16, N9 2.23, C7 2.65"}, "bader_charges_e": {"Hf1": 2.73, "F2": -0.71, "F3": -0.71, "F4": -0.72, "N5": -1.36, "N9": -1.36}, "homo_lumo_gap_eV": {"r²SCAN+rVV10": 4.19, "HSE06-D3(BJ)": 5.16}, "positions_Å": "Hf1 10.73 8.81 8.84; F2 11.01 8.86 10.72; F3 11.46 7.26 8.01; F4 11.91 10.19 8.23; N5 9.14 9.92 7.88; C6 8.92 11.10 7.09; C7 8.17 9.07 8.23; C8 6.75 9.27 7.82; N9 8.63 8.06 8.95; C10 7.80 7.00 9.46; H11 8.49 10.87 6.11; H12 8.24 11.81 7.59; H13 9.87 11.60 6.94; H14 6.10 8.49 8.20; H15 6.39 10.24 8.18; H16 6.67 9.30 6.73; H17 7.37 6.39 8.65; H18 6.98 7.37 10.08; H19 8.40 6.34 10.07"}, {"state": "HfF₄", "formula": "HfF₄", "bonded_neighbours_Å": {"Hf1": "F5 1.89, F2 1.89, F4 1.89, F3 1.89"}, "bader_charges_e": {"Hf1": 2.78, "F5": -0.69}}]}, "notes_on_the_results": {"doubts": ["In the surface with 1 Me₂amd on its Hf atom and 1 F fewer, 4 atoms that lay over 6 Å from the site have moved by over 0.9 Å, so its energy includes a wider rearrangement, and may depend on the cell."]}, "run_times": ["r²SCAN+rVV10 relaxation in our DFT code, with the learned potential PET-MAD choosing the steps, 36 runs (127 to 146 atoms): 49 to 323 s each on 16 vCPUs (AMD EPYC, AMD EPYC 9755, Intel Xeon).", "r²SCAN+rVV10 single point in our DFT code, with a search for lower electronic states, 36 runs (127 to 146 atoms): 107 to 455 s each on 16 vCPUs (AMD EPYC, AMD EPYC 9755, Intel Xeon).", "search for low forms with the learned potential PET-MAD and D3(BJ), 9 runs (127 to 146 atoms): 1,210 to 7,821 s each on 16 vCPUs (AMD EPYC, Intel Xeon).", "search for low forms with the learned potential PET-MAD and D3(BJ), 2 runs (132 atoms): 2,645 to 3,143 s each on 32 vCPUs (AMD EPYC).", "rev-vdW-DF2 single point in our DFT code, with a search for lower electronic states, 4 runs (127 to 146 atoms): 71 to 186 s each on 16 vCPUs (AMD EPYC, AMD EPYC 9755).", "RPBE single point in our DFT code, with a search for lower electronic states, 4 runs (127 to 146 atoms): 51 to 161 s each on 16 vCPUs (AMD EPYC, AMD EPYC 9755).", "HSE06-D3(BJ) single point in our DFT code, with a search for lower electronic states, 4 runs (127 to 146 atoms): 23 to 27 s each on one H100.", "ωB97M-V single point in our DFT code, with a search for lower electronic states, 4 runs (127 to 146 atoms): 56 to 64 s each on one H100.", "search for a molecule's low forms with the learned potential OrbMol-v2, 4 runs (2 to 19 atoms): 16 to 80 s each on 8 vCPUs (AMD EPYC, Intel Xeon).", "r²SCAN+rVV10 relaxation of a molecule in our DFT code, with the learned potential OrbMol-v2 choosing the steps, 5 runs (2 to 19 atoms): 12 to 78 s each on 16 vCPUs (AMD EPYC).", "r²SCAN+rVV10 single point of a molecule in our DFT code, with a search for lower electronic states, 4 runs (2 to 16 atoms): 32 to 57 s each on 8 vCPUs (AMD EPYC).", "rev-vdW-DF2 single point of a molecule in our DFT code, with a search for lower electronic states, 3 runs (2 to 16 atoms): 18 to 47 s each on 8 vCPUs (AMD EPYC).", "RPBE single point of a molecule in our DFT code, with a search for lower electronic states, 3 runs (2 to 16 atoms): 9 to 29 s each on 8 vCPUs (AMD EPYC).", "HSE06-D3(BJ) single point of a molecule in our DFT code, with a search for lower electronic states (16 atoms): 27 s on 16 vCPUs (AMD EPYC).", "ωB97M-V single point of a molecule in our DFT code, with a search for lower electronic states (16 atoms): 129 s on 16 vCPUs (AMD EPYC).", "HSE06-D3(BJ) single point of a molecule in our DFT code, with a search for lower electronic states (2 atoms): 19 s on 8 vCPUs (AMD EPYC).", "ωB97M-V single point of a molecule in our DFT code, with a search for lower electronic states (2 atoms): 66 s on 8 vCPUs (AMD EPYC).", "r²SCAN+rVV10 single point of a molecule in our DFT code, with a search for lower electronic states (19 atoms): 91 s on 16 vCPUs (AMD EPYC).", "rev-vdW-DF2 single point of a molecule in our DFT code, with a search for lower electronic states (19 atoms): 46 s on 16 vCPUs (AMD EPYC).", "RPBE single point of a molecule in our DFT code, with a search for lower electronic states (19 atoms): 51 s on 16 vCPUs (AMD EPYC).", "HSE06-D3(BJ) single point of a molecule in our DFT code, with a search for lower electronic states, 2 runs (5 to 19 atoms): 11 to 15 s each on one H200.", "ωB97M-V single point of a molecule in our DFT code, with a search for lower electronic states (19 atoms): 29 s on one H200.", "ωB97M-V single point of a molecule in our DFT code, with a search for lower electronic states (5 atoms): 17 s on one H100."]}